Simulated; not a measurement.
{"property": "adsorption energy", "adsorbate": "MeOH", "adsorbate_name": "methanol", "adsorbate_formula": "CH4O", "surface": "bare W(110)", "series": ["Adsorption of water and the alcohols, ROH, on bare W(110), changing the group R", "Adsorption of MeOH on the close-packed faces of bare metals, changing the metal", "Adsorption of MeOH on the metals, nitrides and oxides that meet in selective deposition, changing the surface"], "definition": "The energy of the slab with one adsorbate, less those of the relaxed clean slab and the free adsorbate, so that a negative one means binding. It has no zero-point, thermal or spin–orbit term.", "method": "Plane-wave PAW DFT, with a dipole correction and Gaussian smearing of 0.2 eV, extrapolated to none. r²SCAN+rVV10 relaxed the slabs at a cutoff of 570 eV with a Γ-centred 3×3 mesh. rev-vdW-DF2, vdW-DF2 and RPBE each relaxed the lowest structure and its references again, with no search of its own (so a looser form may be lower in it) and with the slab scaled to its own lattice, at 510 eV (570 for vdW-DF2). The free adsorbate is in a box, at Γ with 0.01 eV of smearing. The DFT code's cutoffs are the middle of a smooth edge, and its single points have its search for lower electronic states. The slab's runs have no spin.", "slab": "The slab was cut from the bulk crystal, with 4 atomic layers. The lowest 2 are held at the bulk's places. Its cell has 64 W, and one adsorbate on one side, which is 0.88 per nm².", "search": "The learned potential PET-MAD with D3 and another learned potential proposed poses from 208 starts and 48 further moves. DFT took a few steps in 10 trials, and went on to relax 4. The search was for the whole molecule, and didn't look for its reactions, whose products may lie much lower. Starts were put in contact, so a barrier may lie between the gas and a structure here.", "known_errors": "Against 16 measured energies of NH₃ and small organic molecules on Cu, Ag, Au and Pt, r²SCAN+rVV10 failed our check. It missed them by 0.22 eV on average (31% of their mean), always binding too strongly, and changes between like cases by 0.22 eV (42%). The other methods' errors in the energies were 11% in rev-vdW-DF2, 34% in vdW-DF2 and 55% in RPBE (4 cases). Against the RPA on its own structures, on Cu, Ru, Mo and TiN, r²SCAN+rVV10 bound molecules more strongly by 0.42 eV on average (44%, in 38 cases), and atoms and radicals by 0.45 eV (12%, in 17). rev-vdW-DF2 did so by 21% and 13%. In 70 random cases, two searches that were at least as thorough as this one differed by over 0.05 eV in five (by up to 1.2 eV, or about 50%), and in a sixth only one of them found a minimum with the molecule whole. So a lower structure is missed in a few per cent or more. In 25 cases, 1.3 to 2 times the area moved the energy by 0.02 eV on average (1%), and 0.19 at most. On ten metallic faces two more held layers moved CO's and O's energies by 0.06 eV on average (2%), and by 0.13 at most.", "adsorption_energy_eV": {"r²SCAN+rVV10": -1.05, "rev-vdW-DF2": -0.9, "vdW-DF2": -0.69, "RPBE": -0.36}, "agreement": "The 4 functionals agree on the sign. They span 0.69 eV, or 66% of r²SCAN+rVV10's value.", "log10_of_the_desorption_rate_per_s": {"about": "Only an estimate, which takes the binding energy for the barrier. Its prefactor of 1e15 per second is assumed, and could be off by two or three powers of ten. Each 0.1 eV of error in the energy is about another, and r²SCAN+rVV10 mostly binds too strongly, so the true rate is probably higher, and may lie outside the range. A reaction may come first.", "150 °C": {"r²SCAN+rVV10": 2, "range_over_the_functionals": [2, 11]}, "300 °C": {"r²SCAN+rVV10": 6, "range_over_the_functionals": [6, 12]}}, "in_r²SCAN+rVV10": {"geometry": {"about": "A bond here is a distance within 0.4 Å of the sum of two covalent radii, or 0.3 Å with H.", "binding": "Its O is bonded to 1 W of the surface.", "bonds_to_the_surface": {"adsorbate O (which had bonds to 1 C and 1 H) to surface W": {"ang": [2.22], "bond_index_ICOBI": [0.31]}}, "height_of_its_lowest_O_over_the_outermost_W_ang": 2.32, "its_most_changed_bonds_free_and_adsorbed_ang": {"C–O": [[1.42, 1.446]], "O–H": [[0.96, 0.969]], "C–H": [[1.095, 1.087], [1.095, 1.093], [1.088, 1.089]]}, "angles_free_and_adsorbed_deg": {"at its bonded O": [[108.1], [110.8]]}, "largest_move_in_the_slab_but_for_H_ang": {"W": 0.11}, "shortest_distance_to_its_periodic_images_ang": 8.75}, "parts_of_the_energy_eV": {"straining_the_slab": 0.1, "straining_the_adsorbate": 0.03, "joining_the_two_in_those_shapes": -1.18}, "rVV10's_term_within_the_whole_eV": -0.24, "bader_charges_e": {"net_on_the_adsorbate's_atoms": 0.0, "at_its_closest_bonds_before_and_after": {"adsorbate O (which had bonds to 1 C and 1 H)": [-1.11, -1.18], "surface W": [-0.06, 0.22]}}, "dipole_of_the_free_adsorbate_debye": 1.6, "work_function_clean_and_covered_eV": [4.99, 4.18], "d_band_centre_of_the_clean_site_from_the_fermi_level_eV": {"W": 0.0}, "vibrations": {"about": "Harmonic and unscaled. The slab is fixed. Modes against the surface are rough, and those under 100 cm⁻¹ aren't listed.", "free_per_cm": [3829, 3113, 3035, 2982, 1507, 1494, 1472, 1373, 1172, 1082, 1041, 301], "adsorbed_per_cm": [3659, 3144, 3103, 3008, 1484, 1469, 1447, 1319, 1161, 1067, 974, 449, 290, 208, 164, 106], "change_of_zero_point_energy_on_adsorption_eV": 0.05}, "other_relaxed_structures": [{"binding": "Its O is bonded to 2 W of the surface.", "closest_bonds": ["adsorbate O (which had bonds to 1 C and 1 H) to surface W, 2.36 Å", "adsorbate O (which had bonds to 1 C and 1 H) to surface W, 2.43 Å"], "energy_from_the_same_zero_eV": -0.94}], "structure": {"about": "In Å, from the slab's nearest atom, with z along the outward normal.", "cell_ang": [[10.951, 0.0, 0.0], [-3.65, 10.325, 0.0], [0.0, 0.0, 24.0]], "adsorbate": ["C -0.03 1.00 3.15", "O -0.07 -0.10 2.22", "H 0.90 1.54 2.96", "H -0.88 1.67 2.98", "H -0.04 0.60 4.16", "H -0.81 -0.69 2.41"], "nearest_atoms_of_the_slab": ["W 0.00 0.00 0.00", "W -0.91 2.59 -0.13", "W -2.76 -0.02 -0.13", "W -1.84 -2.60 -0.12", "W 1.83 2.59 -0.12", "W 0.90 -2.60 -0.12", "W 2.75 0.01 -0.13", "W -3.65 2.57 -0.11", "W -0.92 -1.29 -2.27", "W 0.91 5.16 -0.11"]}}, "as_the_other_functionals_relaxed_it": {"rev-vdW-DF2": {"lattice_longer_by_percent": 0.3, "bond_from_its_O_to_W_ang": 2.24}, "vdW-DF2": {"lattice_longer_by_percent": 2.7, "bond_from_its_O_to_W_ang": 2.34}, "RPBE": {"lattice_longer_by_percent": 1.1, "bond_from_its_O_to_W_ang": 2.33}}, "orbital_levels_from_the_vacuum_eV": {"about": "An empty level within 1.2 eV of the vacuum is left out.", "r²SCAN+rVV10": {"free_adsorbate": {"highest_filled": -6.6}}}, "runs_below": "They are those on the slab with its adsorbate, and any that ran out of memory. The references' had like inputs, and are left out with their warnings. The first steps were stopped after six on purpose, which the DFT code can call a failure.", "run_times": ["relaxations with a learned potential, and not DFT (70 atoms): 27 s on one shared H100.", "search for poses with the learned potential PET-MAD-S 1.6.0 and D3 (70 atoms): 717 s on 16 vCPUs (AMD EPYC).", "r²SCAN+rVV10 first steps from several poses in the DFT code, 3 runs (70 atoms): 538 to 1,556 s each on 8 vCPUs (AMD EPYC).", "r²SCAN+rVV10 relaxation, 2 runs (70 atoms): 418 to 722 s each on 8 vCPUs (AMD EPYC).", "r²SCAN+rVV10 forces at displaced structures, for vibrations, in the DFT code (70 atoms): 4,664 s on 8 vCPUs (AMD EPYC).", "run in the DFT code that needed more memory: 590 s on 8 vCPUs (AMD EPYC).", "r²SCAN+rVV10 single point (70 atoms): 353 s on 16 vCPUs (AMD EPYC).", "r²SCAN+rVV10 single point (70 atoms): 419 s on 8 vCPUs (AMD EPYC).", "rev-vdW-DF2 relaxation (70 atoms): 281 s on 8 vCPUs (AMD EPYC).", "rev-vdW-DF2 single point (70 atoms): 106 s on 8 vCPUs (AMD EPYC).", "vdW-DF2 relaxation (70 atoms): 560 s on 8 vCPUs (AMD EPYC).", "vdW-DF2 single point (70 atoms): 160 s on 8 vCPUs (AMD EPYC).", "RPBE relaxation (70 atoms): 423 s on 8 vCPUs (AMD EPYC).", "RPBE single point (70 atoms): 106 s on 8 vCPUs (AMD EPYC)."]}